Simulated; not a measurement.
{"formula": "Tl4PuSe4", "space_group": "C2/m", "property": "effective masses", "method": {"name": "r²SCAN+rVV10 without spin–orbit coupling or phonons, as the bare bands' conductivity masses, averaged over each edge's carriers at 300 K", "program": "The DFT code and BoltzTraP2 26.3.1", "known_error": "We have no test on magnets or on bands as narrow as its electrons', whose masses depend strongly on the functional, and whose real carriers often hop as small polarons."}, "notes": ["A carrier's mass is the harmonic mean over directions.", "The distance to the next band is the least at one k-point, among the states within 0.1 eV of the edge.", "A density-of-states mass is that of one band with both spins which would hold as many carriers.", "The moments are held in their order, which a real crystal may have lost at 300 K. Another order, even of nearly the same energy, can halve or double a heavy mass.", "In reality an actinide's 5f bands are much changed by spin–orbit coupling and by correlation, which are left out, so the figures for any edge that is made of them are only a rough guide.", "Coordinates of k are in the reciprocal axes of the conventional cell.", "The remaining notes are on the crystal's structure and ground state.", "A partly filled 5f shell has several states in r²SCAN, and a calculation can end in one that is up to 0.1 eV per atom above the lowest, with another gap and another ranking of the magnetic orders.", "r²SCAN puts the filled 5f levels of plutonium too high and the empty ones too low, so the real gap may be much wider than r²SCAN's.", "r²SCAN+rVV10 can choose the wrong magnetic order, or give one to a crystal that really has none."], "caution": "Some of these results are doubtful; see the notes after them.", "values": {"electron_mass_mₑ": 6.7, "electron_masses_by_direction_mₑ": {"along b": 4.2, "at 19° from the normal to the bc plane": 6.2, "at 19° from c": 21}, "electron_density_of_states_mass_mₑ": 5.6, "effective_density_of_conduction_states_at_300_K_per_cm3": 3.3e+20, "conduction_bottom_at": "zone-boundary point k = (0.5, 0.5, 0)", "distance_to_the_next_conduction_band_of_its_spin_eV": 0.04, "distance_to_the_conduction_bottom_of_the_other_spin_eV": 1.21, "hole_mass_mₑ": 0.92, "hole_masses_by_direction_mₑ": {"at 6° from a": 0.7, "along b": 0.72, "at 6° from the normal to the ab plane": 2.3}, "hole_density_of_states_mass_mₑ": 0.68, "effective_density_of_valence_states_at_300_K_per_cm3": 1.4e+19, "valence_top_at": "Γ", "distance_to_the_next_valence_band_of_its_spin_eV": 0.16, "distance_to_the_valence_top_of_the_other_spin_eV": 0.15}, "structure": {"cell": {"a": 13.998, "b": 4.27, "c": 10.565, "beta": 120.98}, "sites": [["Tl", "4i", 0.1866, 0, 0.7589], ["Tl", "4i", 0.4215, 0, 0.5999], ["Pu", "2a", 0, 0, 0], ["Se", "4i", 0.1725, 0, 0.2955], ["Se", "4i", 0.3927, 0, 0.0583]], "relaxed_in": "r²SCAN+rVV10", "starting_structure": "a calculated one from the Alexandria database"}, "ground_state": {"method": "r²SCAN+rVV10", "program": "dft", "energy_above_hull_meV_per_atom": 0, "magnetic_order": "ferromagnetic", "kind_of_order_is_decided_in_this_method": false}, "notes_on_the_results": {"notes": ["The gap of these bands, 0.19 eV, is well under HSE06's, 0.51, so their edges may be other states than the real ones, or have other shapes.", "The remaining notes are on the crystal's structure and ground state.", "The ground state's moments on plutonium are the spins alone, without the orbital moments that spin–orbit coupling brings. The real moments on plutonium, and their order, may be quite different, or they may vanish.", "The magnetic order is undecided, since the lowest states are too close to rank with confidence.", "The gap depends on the order: in r²SCAN+rVV10 and on the same k-points, another state, with opposed spins and no net moment, has a gap that is 0.06 eV wider."]}, "run_times": {"this_property": ["r²SCAN+rVV10 single point with band energies, 5 runs (9 atoms, 192 k-points, spin-polarised): from 32 s (bands at 58 k-points) to 2.1 min (bands at 262 k-points) on 16 vCPUs, summing to 5.0 min.", "BoltzTraP2, band interpolation and Boltzmann transport (9 atoms, 8 bands, 575 irreducible k-points): 5 s on 4 vCPUs (AMD EPYC).", "Together these used 81 vCPU-minutes."]}}